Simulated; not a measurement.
{"title": "CH₃* → CH₂* + H*, at two bonded surface atoms (In–CH₃ and N–H) on InN(11-20)", "sort": "decomposition of an adsorbed fragment", "process": "epitaxy on InN from the vapour, or its doping, pretreatment or contamination", "equation": "CH₃* → CH₂* + H*", "surface": "InN(11-20): the unreconstructed a-plane. It is clean but for the reacting site. The site is two bonded surface atoms (In and N), of which the first bears CH₃ and the second H. In the equation, * marks a group on the surface.", "series": [{"series": "decomposition of an adsorbed fragment, as the crystal changes (reaction: CH₃* → CH₂* + H*; face: (11-20); cover of the other sites: none; site: two bonded surface atoms; other atom's group: H)", "what_changes": "the crystal", "here": "InN, at two bonded surface atoms (In–CH₃ and N–H)"}, {"series": "decomposition of an adsorbed fragment, as the reaction changes (crystal: InN; face: (11-20); cover of the other sites: none; site: two bonded surface atoms; other atom's group: H)", "what_changes": "the reaction", "here": "CH₃* → CH₂* + H*, at two bonded surface atoms (In–CH₃ and N–H)"}, {"series": "decomposition of an adsorbed fragment, as the face changes (reaction: CH₃* → CH₂* + H*; crystal: InN; cover of the other sites: none; other atom's group: H; at two bonded surface atoms (In–CH₃ and N–H))", "what_changes": "the face", "here": "(11-20)"}], "method": {"slab": "The slab has 5 atomic layers, and was built at the bulk's r²SCAN+rVV10 lattice constants. Its lowest layer is held, as is the underside's ending of H. The top's reconstruction and cover were chosen, and weren't tested against others. For this record DFT relaxed all but the 32 held atoms of the slab's 101 (In₄₀CH₂₀N₄₀), in a periodic cell of 12.25 by 11.41 Å at 90° (1.40 nm²) that is 25 Å high.", "dft": "Plane-wave PAW DFT in our DFT code, with a cutoff of 510 eV (around which the plane waves fade out), a 2×2 mesh of k-points shifted from Γ by 0.5 and 0.5 of a step, Gaussian smearing of 0.02 eV and a dipole correction. Structures were converged on r²SCAN+rVV10's own forces, to 0.03 eV/Å unless a doubt says otherwise, by our optimiser, in which a learned potential only chooses the next point. Each energy is then a single point with a search for lower electronic states, magnetic ones included. The values in HSE06-D3(BJ), rev-vdW-DF2 and RPBE are such single points on r²SCAN+rVV10's structures, and not those methods' own minima or saddles. RPBE has no dispersion term, so can put a state that dispersion binds, as it does a large adsorbed molecule, far too high.", "search": "Paths were searched with the potential PET-MAD (PET-MAD-S 1.6, learned from r²SCAN without spin), with D3(BJ) added. From 17 choices of reacting atoms it relaxed 97 poses with the bonds half made, tried to climb from 16 of them to saddles, and drove the bonds from 10 other starts, and found 5 paths, repeats included. The choices were of these sorts: the group's H moves to a surface N atom that is bonded to its site, and its C atom bonds to a surface N atom that is bonded to its site; the group's H moves to a surface N atom that is bonded to its site, and its C atom bonds to a surface N atom that is three or more bonds from its site; the group's H moves to a surface N atom that is bonded to its site, and its C atom bonds to a surface In atom that is two bonds from its site; the group's H moves to a surface N atom that is three or more bonds from its site, and its C atom bonds to a surface N atom that is bonded to its site; the group's H moves to a surface N atom that is three or more bonds from its site, and its C atom bonds to a surface N atom that is three or more bonds from its site; the group's H moves to a surface N atom that is three or more bonds from its site, and its C atom bonds to a surface In atom that is two bonds from its site; the group's H moves to a surface In atom that is two bonds from its site, and its C atom bonds to a surface N atom that is bonded to its site; the group's H moves to a surface In atom that is two bonds from its site, and its C atom bonds to a surface N atom that is three or more bonds from its site. 2 of the lowest paths were then tried in DFT. The record gives one that runs downhill from the gas if there is one, and otherwise the lowest, preferring those without side reactions. Each saddle has a negative curvature in DFT, and was followed down on both sides. A lower path, or another reaction altogether, may exist.", "zero_point_terms": "They are harmonic, from the vibrations of 12 atoms at and around the reacting bonds, with all the others held. Each is for r²SCAN+rVV10's own states, and needn't suit a method whose value is between others.", "warnings": "The optimiser's points go through the program's interface for dynamics, which can warn of a trajectory's energy whenever the search jumps to an unrelated structure. A real change of electronic state at a given structure shows against its single point, and is then listed as a doubt."}, "known_errors": ["This sort of step missed our check against measurements. Against a barrier that we estimated from the measured lifetime of SiH₃ on Si(001) and an assumed prefactor, with zero-point terms added and the lowest of our mechanisms, r²SCAN+rVV10 was 0.34 eV too low (36% of its size). On the same structures the error was 0.34 eV (37%) in HSE06-D3(BJ), 0.53 eV (56%) in rev-vdW-DF2, 0.40 eV (43%) in RPBE.", "In 94 random steps of this kind, a second search with two to four times the tries found a path more than 0.1 eV lower, or one with no barrier, in 6, where barriers averaged 1.0 eV. Six slower ones hadn't ended, and neither search can find a mechanism that wasn't among its routes.", "On our structures, mostly of non-metals, VASP's single points repeated 133 of r²SCAN+rVV10's barriers to 0.008 eV on average (1% of their mean size), and 159 reaction energies to 0.012 eV (1%). A finer k-mesh moved such values by under 0.01 eV on average (under 1%), and by 0.17 eV at most.", "Energies are electronic ones, extrapolated to no smearing, with no zero-point, thermal or entropy terms and no spin–orbit coupling. They hold for this slab and coverage, and the slab's size wasn't varied for this case."], "doubts": ["Some of these results are doubtful; see the notes after them."], "reacting_bonds": {"site_and_mechanism": "the group's H moves to a surface N atom that is three or more bonds from its site, and its C atom bonds to a surface In atom that is two bonds from its site", "bonds_to_form": ["H101–N4", "C98–In5"], "bonds_to_break": ["C98–H101"]}, "outcome": "Two saddles were found on the path.", "values": [{"quantity": "barrier", "definition": "The energy of saddle 1 less that of the surface before the step. It's the path's largest rise from a minimum to a later saddle.", "eV": {"r²SCAN+rVV10": 1.43, "HSE06-D3(BJ)": 1.59, "rev-vdW-DF2": 1.29, "RPBE": 1.42}, "agreement": "The slab's 3 methods with dispersion span 0.30 eV, or 21% of r²SCAN+rVV10's value.", "zero_point_term_to_add_eV": {"r²SCAN+rVV10": -0.19}}, {"quantity": "reverse barrier", "definition": "The energy of saddle 1 less that of the path's end. It's the largest such rise on the way back from the path's end.", "eV": {"r²SCAN+rVV10": 0.66, "HSE06-D3(BJ)": 0.77, "rev-vdW-DF2": 0.51, "RPBE": 0.52}, "agreement": "The slab's 3 methods with dispersion span 0.26 eV, or 39% of r²SCAN+rVV10's value.", "zero_point_term_to_add_eV": {"r²SCAN+rVV10": -0.19}}, {"quantity": "reaction energy", "definition": "The energy of the path's end less that of the surface before the step. It's negative where the step releases energy. The product is the minimum in which this path ends, and may not be the lowest.", "eV": {"r²SCAN+rVV10": 0.77, "HSE06-D3(BJ)": 0.81, "rev-vdW-DF2": 0.78, "RPBE": 0.9}, "agreement": "The slab's 3 methods with dispersion agree on the sign, and span 0.04 eV, or 5% of r²SCAN+rVV10's value. RPBE, without dispersion, has the same sign as r²SCAN+rVV10.", "zero_point_term_to_add_eV": {"r²SCAN+rVV10": 0.0}}, {"quantity": "reaction energy to the lowest product found", "definition": "The same equation's energy, to the lowest product of a separate search over sites and conformers, which a learned potential proposed and DFT relaxed. No path to that product was calculated. This case's series take this value. Its route or site, before it relaxed: the group's H moves to a surface N atom that is bonded to its site, and its C atom bonds to a surface N atom that is three or more bonds from its site. In it N4 is bonded to C98, In2, In22 and In5; N12 is bonded to H100, In13, In10 and In30; C98 is bonded to H101, H99, N4 and In10; H100 is bonded to N12. It has unpaired, opposed spins, unlike the path's end.", "eV": {"r²SCAN+rVV10": -0.47, "HSE06-D3(BJ)": -0.34, "rev-vdW-DF2": -0.76, "RPBE": -0.46}, "agreement": "The slab's 3 methods with dispersion agree on the sign, and span 0.42 eV, or 89% of r²SCAN+rVV10's value. RPBE, without dispersion, has the same sign as r²SCAN+rVV10."}], "rate_constants": {"about": "log₁₀ of rates in s⁻¹ over one saddle at one site, by harmonic transition-state theory. Each takes its method's energies, and r²SCAN+rVV10's quantum vibrations of the atoms that the zero-point terms cover, with those under 50 cm⁻¹ raised to that. The spread is that of the methods with dispersion. It isn't the whole error, since tunnelling, other paths, anharmonic motion and the other atoms' entropy are left out. None is given where a barrier is too low for the theory, or from a molecule that the method binds by under 3kT. They haven't been checked against measurements, and aren't rates of growth or etching.", "tables": [{"of": "From the surface before the step over saddle 1.", "rates": [{"celsius": 400, "log10_per_second": {"r²SCAN+rVV10": 3.3, "HSE06-D3(BJ)": 2.1, "rev-vdW-DF2": 4.3, "RPBE": 3.4}, "spread_in_decades": 2.2}, {"celsius": 550, "log10_per_second": {"r²SCAN+rVV10": 5.0, "HSE06-D3(BJ)": 4.1, "rev-vdW-DF2": 5.9, "RPBE": 5.1}, "spread_in_decades": 1.8}, {"celsius": 700, "log10_per_second": {"r²SCAN+rVV10": 6.3, "HSE06-D3(BJ)": 5.5, "rev-vdW-DF2": 7.0, "RPBE": 6.3}, "spread_in_decades": 1.5}]}, {"of": "Backwards from the path's end over saddle 1.", "rates": [{"celsius": 400, "log10_per_second": {"r²SCAN+rVV10": 10.0, "HSE06-D3(BJ)": 9.1, "rev-vdW-DF2": 11.1, "RPBE": 11.0}, "spread_in_decades": 2.0}, {"celsius": 550, "log10_per_second": {"r²SCAN+rVV10": 10.7, "HSE06-D3(BJ)": 10.0, "rev-vdW-DF2": 11.6, "RPBE": 11.5}, "spread_in_decades": 1.6}, {"celsius": 700, "log10_per_second": {"r²SCAN+rVV10": 11.2, "HSE06-D3(BJ)": 10.6, "rev-vdW-DF2": 12.0, "RPBE": 11.9}, "spread_in_decades": 1.4}]}]}, "states": {"about": "All of these are r²SCAN+rVV10's, unless a key names another method. An atom's number is its place in the cell, and a bonded neighbour is any atom within about 1.3 times the sum of the covalent radii, which at a saddle can be a mere contact. Energies count from the surface before the step, with any arriving gas far away. An imaginary wavenumber is from DFT's curvature along a direction that the optimiser's model gave, so its size is a lower limit. Stiff vibrations are the harmonic ones above 1300 cm⁻¹, of the atoms around the reacting bonds alone. Atoms' moments are Hirshfeld's. A slab's gap and edges are those of the whole thin slab at its k-points, surface states and underside included, so they aren't the material's own. Those points omit Γ, so they can overstate even the slab's gap, and serve only to compare states. The dipole is the whole cell's, and is positive where its positive end is on top.", "in_order": [{"state": "the surface before the step", "is": "a minimum", "energy_eV": 0.0, "lengths_Å": {"H101–N4": 2.68, "C98–In5": 4.07, "C98–H101": 1.09}, "stiff_vibrations_per_cm": [1443, 1467, 3033, 3124, 3131, 3435], "bonded_neighbours_Å": {"N4": "In5 2.05, In2 2.07, In22 2.15", "In5": "N4 2.05, N19 2.12, N7 2.12", "C98": "H101 1.09, H99 1.09, H100 1.09, In10 2.16", "H101": "C98 1.09"}, "bader_charges_e": {"N4": -1.42, "In5": 1.45, "C98": -0.38, "H101": 0.02}, "gap_eV": {"r²SCAN+rVV10": 1.26, "HSE06-D3(BJ)": 1.91}, "band_edges_from_the_vacuum_eV": {"r²SCAN+rVV10": {"highest_filled": -5.24, "lowest_empty": -3.98}, "HSE06-D3(BJ)": {"highest_filled": -5.62, "lowest_empty": -3.7}}, "dipole_e_Å": 0.45}, {"state": "the path's start", "is": "a minimum", "energy_eV": 0.0, "lengths_Å": {"H101–N4": 2.7, "C98–In5": 4.09, "C98–H101": 1.09}}, {"state": "saddle 1", "is": "a saddle", "energy_eV": 1.43, "lengths_Å": {"H101–N4": 1.17, "C98–In5": 3.57, "C98–H101": 1.59}, "angles_deg": {"C98–H101–N4": 163, "H101–C98–In5": 42}, "imaginary_wavenumber_per_cm": 1673, "stiff_vibrations_per_cm": [1306, 1336, 3035, 3131, 3431], "bonded_neighbours_Å": {"N4": "H101 1.17, In5 2.11, In2 2.14, In22 2.22", "In5": "N19 2.09, N7 2.11, N4 2.11", "C98": "H99 1.09, H100 1.09, In10 2.14", "H101": "N4 1.17"}, "bader_charges_e": {"N4": -1.39, "In5": 1.44, "C98": -0.6, "H101": 0.37}, "moments_muB": {"cell": 0.0, "C98": 0.3}, "gap_eV": {"r²SCAN+rVV10": 0.25, "HSE06-D3(BJ)": 0.44}, "dipole_e_Å": 0.53}, {"state": "intermediate 1", "is": "a minimum", "energy_eV": 0.97, "lengths_Å": {"H101–N4": 1.02, "C98–In5": 4.02, "C98–H101": 2.51}}, {"state": "saddle 2", "is": "a saddle", "energy_eV": 1.19, "lengths_Å": {"H101–N4": 1.02, "C98–In5": 2.94, "C98–H101": 2.45}, "angles_deg": {"C98–H101–N4": 123, "H101–C98–In5": 57}, "imaginary_wavenumber_per_cm": 145, "stiff_vibrations_per_cm": [1347, 3058, 3153, 3413, 3462], "bonded_neighbours_Å": {"N4": "H101 1.02, In2 2.11, In22 2.16, In5 2.21", "In5": "N7 2.17, N4 2.21, N19 2.23", "C98": "H99 1.09, H100 1.09, In10 2.17", "H101": "N4 1.02"}, "bader_charges_e": {"N4": -1.4, "In5": 1.2, "C98": -0.53, "H101": 0.36}, "moments_muB": {"cell": 0.0, "C98": 0.56, "In5": -0.35}, "gap_eV": {"r²SCAN+rVV10": 0.56, "HSE06-D3(BJ)": 0.89}, "dipole_e_Å": 0.48}, {"state": "the path's end", "is": "a minimum", "energy_eV": 0.77, "lengths_Å": {"H101–N4": 1.02, "C98–In5": 2.26, "C98–H101": 2.47}, "stiff_vibrations_per_cm": [1376, 3025, 3103, 3409, 3464], "bonded_neighbours_Å": {"N4": "H101 1.02, In2 2.09, In22 2.14, In5 2.24", "In5": "N7 2.20, N19 2.23, N4 2.24, C98 2.26", "C98": "H99 1.09, H100 1.09, In10 2.24, In5 2.26", "H101": "N4 1.02"}, "bader_charges_e": {"N4": -1.41, "In5": 1.42, "C98": -0.66, "H101": 0.36}, "gap_eV": {"r²SCAN+rVV10": 1.23, "HSE06-D3(BJ)": 1.85}, "dipole_e_Å": 0.46}]}, "structures": {"about": "Positions in Å of the reacting groups and the atoms that hold them, with the vacuum along +z. The slab is periodic in its plane, so two bonded atoms may be printed a cell apart. The minima and saddles are r²SCAN+rVV10's.", "the path's start": "In2 6.98 0.11 14.31; N4 7.20 2.16 14.53; In5 5.31 2.94 14.32; N7 5.15 5.05 14.48; In10 7.29 5.79 14.74; N19 4.09 2.21 12.75; In22 8.20 2.91 12.79; C98 8.12 4.92 16.53; H99 9.16 5.22 16.61; H100 7.58 5.26 17.41; H101 8.06 3.83 16.46", "saddle 1": "In2 7.03 0.09 14.38; N4 7.18 2.21 14.57; In5 5.22 2.96 14.33; N7 5.12 5.06 14.48; In10 7.29 5.76 14.73; N19 4.09 2.20 12.75; In22 8.21 2.94 12.74; C98 8.01 4.29 16.11; H99 9.10 4.28 16.25; H100 7.49 4.15 17.06; H101 7.63 2.96 15.33", "saddle 2": "In2 6.97 -0.01 14.30; N4 7.19 2.09 14.39; In5 5.20 3.01 14.72; N7 5.04 5.14 14.36; In10 7.16 5.74 14.69; N19 4.19 2.23 12.90; In22 8.23 2.92 12.69; C98 7.11 4.45 16.43; H99 7.88 3.76 16.77; H100 6.45 4.75 17.24; H101 7.67 2.38 15.24", "the path's end": "In2 6.98 -0.06 14.28; N4 7.26 2.01 14.33; In5 5.35 3.11 14.71; N7 4.96 5.23 14.25; In10 7.09 5.69 14.75; N19 4.23 2.25 12.98; In22 8.26 2.91 12.67; C98 6.57 4.16 16.29; H99 7.33 3.56 16.81; H100 5.98 4.69 17.05; H101 7.75 2.30 15.18"}, "notes_on_the_results": {"doubts": ["The program warned of the lowest product in HSE06-D3(BJ) (gap may close)."]}, "run_times": ["relaxations with the learned potential PET-MAD and D3(BJ) (101 atoms): 31 s on 8 vCPUs (Intel Xeon).", "search for the step's paths with the learned potential PET-MAD and D3(BJ) (101 atoms): 1,930 s on 16 vCPUs (AMD EPYC).", "r²SCAN+rVV10 relaxation in our DFT code, with the learned potential PET-MAD choosing the steps, 6 runs (101 atoms): 79 to 475 s each on 16 vCPUs (AMD EPYC, Intel Xeon).", "r²SCAN+rVV10 single point in our DFT code, with a search for lower electronic states, 14 runs (101 atoms): 87 to 639 s each on 16 vCPUs (AMD EPYC, AMD EPYC 9755, Intel Xeon, Intel Xeon 6975P-C).", "r²SCAN+rVV10 search for saddles and their ends in our DFT code, with the learned potential PET-MAD choosing the steps, 2 runs (101 atoms): 3,169 to 9,368 s each on 16 vCPUs (Intel Xeon).", "rev-vdW-DF2 single point in our DFT code, with a search for lower electronic states, 2 runs (101 atoms): 134 to 413 s each on 16 vCPUs (AMD EPYC, Intel Xeon).", "RPBE single point in our DFT code, with a search for lower electronic states, 2 runs (101 atoms): 89 to 290 s each on 16 vCPUs (AMD EPYC, Intel Xeon).", "HSE06-D3(BJ) single point in our DFT code, with a search for lower electronic states (101 atoms): 606 s on 16 vCPUs (AMD EPYC).", "rev-vdW-DF2 single points on 3 structures in our DFT code, with a search for lower electronic states (101 atoms): 771 s on 16 vCPUs (Intel Xeon 6975P-C).", "RPBE single points on 3 structures in our DFT code, with a search for lower electronic states (101 atoms): 685 s on 16 vCPUs (Intel Xeon 6975P-C).", "HSE06-D3(BJ) single points on 3 structures in our DFT code, with a search for lower electronic states (101 atoms): 77 s on one H100.", "r²SCAN+rVV10 force constants by finite differences in our DFT code, 4 runs (101 atoms): 1,288 to 9,632 s each on 16 vCPUs (AMD EPYC 9755, Intel Xeon).", "search for the lowest product with the learned potential PET-MAD and D3(BJ) (101 atoms): 293 s on 16 vCPUs (AMD EPYC).", "HSE06-D3(BJ) single point in our DFT code, with a search for lower electronic states (101 atoms): 30 s on one H100."]}